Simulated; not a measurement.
{"formula": "MgTiPdIn", "space_group": "P4mm", "property": "Bader charges", "method": {"name": "r²SCAN, with Bader's analysis of the density", "program": "our DFT code", "known_error": "In our tests on over 100 crystals, our DFT code's and VASP's mean charges of an element differed by 0.01 e in the median, and by about 0.3 e at most, in perchlorates, where our DFT code's match a calculation with all the electrons."}, "notes": ["A Bader charge is not an oxidation state: in a salt it's usually smaller, and in an alloy it also counts how the atoms share the space.", "Our own script averages the atoms' charges, and gives any maximum of the density on a bond between two like atoms of a non-metal or metalloid to those atoms.", "Electrons between the atoms, as in an electride, count as an atom's unless the density has a maximum there.", "The remaining notes are on the crystal's structure and ground state.", "r²SCAN can give a metal moments that are too large, or that the real one lacks, and can choose the wrong order."], "caution": "The crystal's structure or ground state is in some doubt; see the notes after the results.", "values": {"mean_charges_e": {"Mg": 1.54, "Ti": 1.18, "Pd": -1.75, "In": -0.97}, "mean_basin_volumes_Å3": {"Mg": 6.4, "Ti": 12.1, "Pd": 25.6, "In": 28.6}}, "structure": {"cell": {"a": 3.059, "c": 7.768}, "sites": [["Mg", "1a", 0, 0, 0], ["Ti", "1a", 0, 0, 0.429], ["Pd", "1b", 0.5, 0.5, 0.2167], ["In", "1b", 0.5, 0.5, 0.7004]], "relaxed_in": "r²SCAN", "starting_structure": "a calculated one from the Alexandria database"}, "ground_state": {"method": "r²SCAN", "program": "our DFT code", "energy_above_hull_meV_per_atom": 66, "magnetic_order": "ferromagnetic", "kind_of_order_is_decided_in_this_method": false}, "notes_on_the_results": {"notes": ["The remaining notes are on the crystal's structure and ground state.", "The magnetic order is undecided, since the lowest states are too close to rank with confidence."]}, "run_times": {"this_property": ["Our DFT code, r²SCAN single point with Bader charges (4 atoms, 3,072 k-points, spin-polarised): 2.1 min on 4 vCPUs (Intel Xeon)."]}}